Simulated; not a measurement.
{"formula": "MnZn6Ga2", "space_group": "C2/m", "property": "relaxed structure and formation energy", "method": {"name": "r²SCAN", "program": "dft", "known_error": "On magnetic metals in our tests, it missed measured formation enthalpies by 0.08 eV per atom and volumes by 2% on average. Its competing phases and elements may have used any of our builds. Put on one zero, their energies agreed within 0.13 meV per atom in nine of ten, but about one magnetic run in fifty ended in another state."}, "notes": ["A learned potential took the relaxation's first steps, and DFT finished it. No distortion of lower symmetry was looked for, except any that an order of spins or orbitals brings, so the crystal may be unstable against one.", "The hull is built from a list of measured and predicted phases of these elements, in the same method. Most of those were relaxed by a learned potential and then loosely by DFT, which in a few left the potential's cell as it was.", "In our tests the cohesive energies of 22 transition metals missed by 0.4 eV per atom on average, and a compound carries its elements' errors in proportion.", "The states at the Fermi level are averaged over about 0.1 eV.", "A label such as Zn1 counts that element's sites, in the structure's order.", "The formation energy is relative to antiferromagnetic δ-Mn (lower in r²SCAN than its usual form), hcp Zn and α-Ga.", "Our list of phases has no other structure of this formula, so none was compared.", "r²SCAN can give a metal moments that are too large, or that the real one lacks, and can choose the wrong order."], "caution": "Some of these results are doubtful; see the notes after them.", "values": {"formation_energy_eV_per_atom": -0.006, "energy_above_hull_meV_per_atom": 58, "cohesive_energy_eV_per_atom": 1.98, "band_gap_eV": 0.0, "states_at_fermi_level_per_eV_per_atom": 0.26, "unenhanced_sommerfeld_coefficient_mJ_per_K2_per_mol_of_atoms": 0.62, "density_g_per_cm3": 7.42, "volume_Å3_per_atom": 14.58, "magnetic_order": "antiferromagnetic", "kind_of_order_is_decided_in_this_method": true, "net_moment_μB_per_formula_unit": 0.0, "dimensions_of_bonding": 3, "is_polar": false, "nearest_neighbours_Å": {"Zn–Zn": 2.68, "Mn–Ga": 2.71}, "neighbours": {"Mn": "4 Ga at 2.71 Å and 8 Zn (2 at 2.76, 4 at 2.77 and 2 at 2.79 Å) [cuboctahedron]", "Zn1": "7 Zn at 2.70 to 2.79 Å, 4 Ga (2 at 2.76 and 2 at 2.77 Å) and 1 Mn at 2.76 Å [cuboctahedron]", "Zn2": "8 Zn at 2.70 to 2.73 Å, 3 Ga (2 at 2.75 and 1 at 2.78 Å) and 1 Mn at 2.79 Å [cuboctahedron]", "Zn3": "8 Zn at 2.68 to 2.77 Å, 2 Ga at 2.71 and 2.78 Å and 2 Mn at 2.77 Å [cuboctahedron]", "Ga": "2 Mn at 2.71 Å, 9 Zn at 2.71 to 2.78 Å and 1 Ga at 2.80 Å [cuboctahedron]"}, "shortest_distances_of_other_pairs_Å": {"Mn–Mn": 3.86}, "lowest_mixture_of_other_formulas": [{"formula": "Zn", "share_of_atoms": 0.518}, {"formula": "MnZn2Ga", "space_group": "P4/mmm", "share_of_atoms": 0.296, "formation_energy_eV_per_atom": -0.127, "structure_is_from": "Alexandria"}, {"formula": "MnGa4", "space_group": "Im-3m", "share_of_atoms": 0.185, "formation_energy_eV_per_atom": -0.14, "structure_is_from": "the Materials Project"}], "energy_above_that_mixture_meV_per_atom": 58}, "structure": {"cell": {"a": 11.661, "b": 3.86, "c": 6.128, "beta": 107.87}, "sites": [["Mn", "2a", 0, 0, 0], ["Zn", "4i", 0.1133, 0, 0.6649], ["Zn", "4i", 0.2242, 0, 0.3351], ["Zn", "4i", 0.3289, 0, -0.0047], ["Ga", "4i", 0.4459, 0, 0.6746]], "relaxed_in": "r²SCAN", "before_relaxation": {"source": "a calculated one from the Alexandria database", "space_group": "C2/m", "cell": {"a": 11.97, "b": 3.855, "c": 6.102, "beta": 105.06}, "sites": [["Mn", "2a", 0, 0, 0], ["Zn", "4i", 0.1178, 0, 0.6721], ["Zn", "4i", 0.2179, 0, 0.332], ["Zn", "4i", 0.3321, 0, 0.0001], ["Ga", "4i", 0.4534, 0, 0.6827]]}}, "notes_on_the_results": {"notes": ["In its magnetic order, a distortion strains the crystal by up to 0.7%, which is averaged out in the structure that is given.", "Its electrons could fill whole bands, but these overlap the next by at least 1.63 eV."]}, "run_times": {"relaxation_and_ground_state": ["The learned potential PET-OMat, first guess at the structure, which DFT may not use (9 atoms): 7 s on 4 vCPUs (Intel Xeon).", "r²SCAN single point (9 atoms, 72 k-points, spin-polarised): 10 s on 4 vCPUs (AMD EPYC).", "r²SCAN single point, 12 runs (spin-polarised): from 9 s (9 atoms, 400 k-points, light settings) to 62 s (18 atoms, 336 k-points) on 16 vCPUs (AMD EPYC), summing to 4.1 min.", "r²SCAN relaxation, 4 runs (spin-polarised): from 32 s (9 atoms, 288 k-points, 12 steps) to 80 s (18 atoms, 336 k-points, 5 steps) on 16 vCPUs (AMD EPYC), summing to 3.5 min.", "r²SCAN single point with band energies (18 atoms, 336 k-points, bands at 454 k-points, spin-polarised): 1.8 min on 16 vCPUs (AMD EPYC).", "Together these used 2.5 vCPU-hours."]}}